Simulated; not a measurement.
{"formula": "CaTiN2", "space_group": "P4/nmm", "property": "refractive index and optical absorption", "method": {"name": "r²SCAN by independent particles, moved to HSE06's gap, without excitons, local fields, phonons or spin–orbit coupling", "program": "dft", "known_error": "In our tests on 54 crystals with direct gaps over 1.2 eV, it missed the refractive index measured below the gap by 3% on average, while Abbe numbers were about a quarter too high, and absorption near the edge was often only half the measured."}, "notes": ["The onsets share the error of HSE06's gap. In our tests on 150 semiconductors to which it gave 1 to 4 eV, HSE06 missed the measured gap by 0.3 eV on average, and was up to about 1 eV too narrow in ionic ones.", "The remaining notes are on the crystal's structure and ground state.", "A measured crystal that otherwise matches it is reported with a distortion to a lower symmetry, which the calculated one lacks.", "The gap in r²SCAN is typically 20 to 30% too narrow, by our tests."], "values": {"refractive_index_at_long_wavelengths": 2.6, "electronic_permittivity": 6.78, "refractive_index_at_589_nm": 2.98, "refractive_index_at_589_nm_by_polarisation": {"across c": 3.07, "along c": 2.83}, "birefringence_at_long_wavelengths": 0.073, "birefringence_at_589_nm": 0.242, "abbe_number": null, "onset_of_direct_absorption_at_1_per_μm_eV": 1.94, "onset_above_band_gap_eV": 0.0, "onset_of_direct_absorption_at_10_per_μm_eV": 3.43, "direct_absorption_at_589_nm_per_μm": 6.1, "efficiency_of_an_ideal_solar_cell_0.5_μm_thick_by_direct_absorption_percent": 23.7}, "structure": {"origin_choice": 2, "cell": {"a": 3.779, "c": 7.528}, "sites": [["Ca", "2c", 0.25, 0.25, 0.3501], ["Ti", "2c", 0.25, 0.25, 0.9076], ["N", "2a", 0.75, 0.25, 0], ["N", "2c", 0.25, 0.25, 0.6638]], "relaxed_in": "r²SCAN", "starting_structure": "a calculated one from the Alexandria database"}, "ground_state": {"method": "r²SCAN", "program": "dft", "energy_above_hull_meV_per_atom": 0, "magnetic_order": "none"}, "notes_on_the_results": {"notes": ["Every transition is moved up by 0.77 eV, which makes the least direct gap 1.94 eV, as in HSE06. That is also its band gap.", "The transition across r²SCAN's least direct gap, at Γ, is allowed: its Kane energy 2|p|²/m is 2.57 eV, as a mean over polarisations (3.9 across c and 0.00 along c). That is summed over the 2 transitions within about 0.03 eV of the lowest.", "Some polarisation reaches 1 per μm at 1.94 eV, and at 3.36 eV all of them do, a spread of 1.41 eV. By axis, it is first reached at 1.94 eV across c and 3.36 eV along c.", "Up to 9 eV, the mean ε₂, smoothed, has peaks of 1.9 at 2.2 eV, 7.6 at 5.1 eV, 9.1 at 6.5 eV and 7.3 at 8.3 eV.", "Light of 589 nm lies above the direct gap, so the index there is the real part of a complex one, which we haven't tested and which can change fast with the wavelength. The mean index doesn't rise from 656 nm to 486, where it is 2.91 and 2.76, so it has no Abbe number.", "Sunlight (AM1.5G) offers 15.9 mA/cm² above the band gap of 1.94 eV, of which a film 500 nm thick on a mirror, with no reflection at its front, absorbs 15.7. With only the radiative loss of a perfect absorber with that gap, a film's efficiency would be 23.7%."]}, "run_times": {"this_property": ["HSE06 single point with band energies (8 atoms, 128 k-points, bands at 3 k-points): 13 s on 16 vCPUs (AMD EPYC).", "r²SCAN single point with independent-particle optics, 2 runs (8 atoms, 144 k-points): 7 s (1 k-point for the optics, 31 empty bands) and 51 s (45 empty bands) on 4 vCPUs (AMD EPYC).", "Together these used 7.3 vCPU-minutes."]}}